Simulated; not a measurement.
{"material": "amorphous MgTiO₃ on Si", "family": "amorphous insulators on silicon, germanium and other cubic channels", "design": {"channel": "Si", "host": "Mg", "guest": "Ti", "share": 0.5, "nitrogen": 0}, "what": "one periodic stack of amorphous MgTiO₃ and Si(001), with two interfaces", "formula": "Mg25Ti25O91Si88", "method": "A stack is periodic, with two abrupt interfaces on Si(001), and has no native oxide, interlayer, hydrogen or fixed charge. The insulator has just enough extra anions to take the electrons of the faces' cut bonds. The insulator was melted and quenched between the faces by the learned potential PET-MAD, with every mass set to 25 u, under restraints that keep the channel whole, its back bonds free of anions, the anions apart and the film unpolarised. Then r²SCAN relaxed it for up to about eight steps at one k-point, with the channel's inner planes held, and lined up the two sides by the potentials at their atoms. The insulator's edges are medians over 6 cells of the glass alone, which PET-MAD quenched and r²SCAN relaxed. They are from PBE0 with 1/ε∞ of exact exchange, in one snapshot of PET-MAD's zero-point and 300 K vibrations. The channel's edges are HSE06's at r²SCAN's lattice, with the valence edge raised as spin–orbit coupling raises r²SCAN's. The code is our DFT code, but for the channel's lattice and spin–orbit shift and the glass's ε∞, which are VASP's.", "check_against_measurements": {"summary": "This method failed its check, against internal photoemission from one group on 12 channels and photoemission from seven groups on silicon. Between channels, a change in the insulator's conduction edge over the channel's valence edge was 0.68 eV off (root mean square), where 0.5 was allowed and predicting no change gives 0.70. A change of insulator was 0.69 eV off for electrons, against 0.64, and 0.87 for holes, against 0.92. Without silica, both were about twice as far off as predicting no change. Against internal photoemission, the conduction edges of insulators other than silica lay 0.5 eV too low on silicon, on average, and 0.5 eV too high on germanium. Barriers for holes were 0.7 eV too high on average, and Al₂O₃'s and HfO₂'s on silicon 0.9 to 2.3 eV too high. Nine of the alloy channels weren't compared, SiGe among them. The channel's gap, which the barrier for electrons subtracts, is unchecked, as are the density, the permittivity and the bonds.", "properties": {}}, "caveats": ["The potential feels no long-range field, and it sets where the ions near the interface end up, and so the interface's dipole. Melting eight pairs again in r²SCAN moved their mean barriers by up to 0.7 eV, and the standard errors leave that out.", "A stack has a gap if r²SCAN gives it over 0.3 eV at its one k-point. The others are averaged in, and the mean is unsound if they are the majority.", "By our own rule, a cell is partly crystallised if its cations' strongest Bragg peak is over half a perfect crystal's. Glassy ones have 0.15 to 0.4 of it, and some lie between.", "The hybrid's gaps of these glasses can miss those of real films by about 2 eV either way. Silica's is 9.9 eV against a measured 8.9 (Afanas'ev and Stesmans, 2000)."], "against_photoemission": "This very pair wasn't compared. In the check's MgO on Si, the insulator's conduction edge over the channel's valence edge is 0.80 eV below one group's measured value, and the barrier for holes is 0.31 eV above what follows from that group's gap of the insulator. In the check's TiO₂ on Si, the barrier for holes is 1.13 eV above one group's measured value. This design may miss by another amount.", "this_stack": {"electron_barrier_ev": 0.677, "hole_barrier_ev": 3.441, "r2scan_gap_at_one_k_point_ev": 0.679}, "mean_of_all_stacks": {"electron_barrier_ev": 0.495, "hole_barrier_ev": 3.624, "percent_with_a_gap": 60.0}, "partly_crystallised": false, "strongest_bragg_peak_of_the_cations": 0.17, "mean_atom_of_the_channel_faces": {"bonds_to_insulator_anions": 2.0, "bonds_to_insulator_cations": 0.062, "bonds_along_the_face": 0.0, "share_with_under_four_bonds": 0.0}, "largest_force_left_ev_angstrom": 0.083, "quench_ps": 14.1, "structure_from_learned_potential": {"lattice_angstrom": [[10.88, 0.0, 0.0], [0.0, 10.88, 0.0], [0.0, 0.0, 30.747]], "sites_fractional": [["Si", 0.0156, 0.0144, 0.435], ["Si", 0.225, 0.227, 0.44], ["Si", 0.0244, 0.5175, 0.449], ["Si", 0.2193, 0.7417, 0.4417], ["Si", 0.5288, 0.0111, 0.4401], ["Si", 0.7272, 0.2264, 0.4466], ["Si", 0.5211, 0.5213, 0.4458], ["Si", 0.7412, 0.7142, 0.4431], ["Si", 0.1261, 0.3797, 0.3997], ["Si", 0.3772, 0.1206, 0.3995], ["Si", 0.1242, 0.8746, 0.3926], ["Si", 0.3743, 0.6283, 0.4025], ["Si", 0.6237, 0.3739, 0.4013], ["Si", 0.8693, 0.1299, 0.3978], ["Si", 0.6376, 0.8676, 0.399], ["Si", 0.8775, 0.6083, 0.3989], ["Si", 0.9987, 0.2547, 0.3548], ["Si", 0.2539, 0.0011, 0.3527], ["Si", 0.994, 0.7442, 0.3536], ["Si", 0.2533, 0.5026, 0.3553], ["Si", 0.4989, 0.2514, 0.3553], ["Si", 0.7522, 0.9989, 0.3536], ["Si", 0.499, 0.7513, 0.3557], ["Si", 0.7481, 0.4925, 0.3543], ["Si", 0.125, 0.125, 0.3096], ["Si", 0.375, 0.375, 0.3096], ["Si", 0.125, 0.625, 0.3096], ["Si", 0.375, 0.875, 0.3096], ["Si", 0.625, 0.125, 0.3096], ["Si", 0.875, 0.375, 0.3096], ["Si", 0.625, 0.625, 0.3096], ["Si", 0.875, 0.875, 0.3096], ["Si", 0.0, 0.0, 0.2654], ["Si", 0.25, 0.25, 0.2654], ["Si", 0.0, 0.5, 0.2654], ["Si", 0.25, 0.75, 0.2654], ["Si", 0.5, 0.0, 0.2654], ["Si", 0.75, 0.25, 0.2654], ["Si", 0.5, 0.5, 0.2654], ["Si", 0.75, 0.75, 0.2654], ["Si", 0.125, 0.375, 0.2212], ["Si", 0.375, 0.125, 0.2212], ["Si", 0.125, 0.875, 0.2212], ["Si", 0.375, 0.625, 0.2212], ["Si", 0.625, 0.375, 0.2212], ["Si", 0.875, 0.125, 0.2212], ["Si", 0.625, 0.875, 0.2212], ["Si", 0.875, 0.625, 0.2212], ["Si", 0.0, 0.25, 0.1769], ["Si", 0.25, 0.0, 0.1769], ["Si", 0.0, 0.75, 0.1769], ["Si", 0.25, 0.5, 0.1769], ["Si", 0.5, 0.25, 0.1769], ["Si", 0.75, 0.0, 0.1769], ["Si", 0.5, 0.75, 0.1769], ["Si", 0.75, 0.5, 0.1769], ["Si", 0.125, 0.125, 0.1327], ["Si", 0.375, 0.375, 0.1327], ["Si", 0.125, 0.625, 0.1327], ["Si", 0.375, 0.875, 0.1327], ["Si", 0.625, 0.125, 0.1327], ["Si", 0.875, 0.375, 0.1327], ["Si", 0.625, 0.625, 0.1327], ["Si", 0.875, 0.875, 0.1327], ["Si", 0.9965, 0.0036, 0.0868], ["Si", 0.2502, 0.2448, 0.0885], ["Si", 0.995, 0.5062, 0.0881], ["Si", 0.2477, 0.7498, 0.089], ["Si", 0.498, 0.0067, 0.0884], ["Si", 0.7459, 0.2498, 0.0878], ["Si", 0.5003, 0.5045, 0.0893], ["Si", 0.7496, 0.7484, 0.087], ["Si", 0.1193, 0.372, 0.0488], ["Si", 0.3724, 0.1231, 0.0406], ["Si", 0.1263, 0.8756, 0.0443], ["Si", 0.3759, 0.6287, 0.0455], ["Si", 0.6235, 0.3816, 0.0449], ["Si", 0.8614, 0.1219, 0.0412], ["Si", 0.6208, 0.879, 0.0463], ["Si", 0.8698, 0.6236, 0.0389], ["Si", 0.9742, 0.2717, 0.0047], ["Si", 0.2725, 0.9685, 0.9975], ["Si", 0.9825, 0.774, 0.9999], ["Si", 0.2628, 0.4799, 0.0078], ["Si", 0.4747, 0.2824, 0.0026], ["Si", 0.7531, 0.972, 0.9951], ["Si", 0.4868, 0.7706, 0.0021], ["Si", 0.7629, 0.4739, 0.9941], ["Mg", 0.8243, 0.4222, 0.8938], ["O", 0.3924, 0.7392, 0.5483], ["O", 0.0124, 0.0798, 0.7239], ["O", 0.8232, 0.7357, 0.8919], ["O", 0.2391, 0.8173, 0.4876], ["Ti", 0.3727, 0.9647, 0.7525], ["O", 0.0464, 0.5098, 0.6261], ["O", 0.9972, 0.0787, 0.5585], ["O", 0.6521, 0.3462, 0.8735], ["O", 0.6425, 0.7984, 0.574], ["O", 0.677, 0.7235, 0.7156], ["Mg", 0.551, 0.7449, 0.8158], ["Mg", 0.4296, 0.2213, 0.7574], ["O", 0.2674, 0.4281, 0.6613], ["O", 0.1194, 0.5872, 0.703], ["O", 0.2492, 0.27, 0.4895], ["O", 0.7061, 0.3286, 0.6035], ["O", 0.874, 0.3723, 0.9865], ["Mg", 0.0003, 0.7774, 0.5033], ["O", 0.3603, 0.3947, 0.749], ["Ti", 0.1066, 0.4267, 0.6759], ["O", 0.526, 0.2527, 0.6976], ["O", 0.659, 0.4971, 0.7578], ["O", 0.7941, 0.9336, 0.7167], ["O", 0.7141, 0.494, 0.9439], ["O", 0.6262, 0.6253, 0.4581], ["O", 0.8221, 0.1955, 0.789], ["Ti", 0.6101, 0.9811, 0.8889], ["O", 0.969, 0.9482, 0.4789], ["O", 0.6242, 0.1176, 0.4562], ["Mg", 0.747, 0.7938, 0.6556], ["Ti", 0.0538, 0.4938, 0.5586], ["O", 0.225, 0.4785, 0.5599], ["O", 0.4469, 0.6112, 0.7053], ["Ti", 0.6534, 0.2485, 0.6567], ["O", 0.8755, 0.8789, 0.986], ["O", 0.1638, 0.8569, 0.5955], ["O", 0.5461, 0.2613, 0.9569], ["O", 0.2171, 0.4426, 0.8326], ["O", 0.3654, 0.382, 0.9893], ["O", 0.5783, 0.8216, 0.8735], ["Mg", 0.8852, 0.8808, 0.9195], ["O", 0.894, 0.6649, 0.7254], ["O", 0.6552, 0.4358, 0.6738], ["O", 0.7327, 0.7547, 0.8003], ["Ti", 0.3508, 0.1155, 0.5807], ["Mg", 0.7808, 0.711, 0.5472], ["O", 0.2479, 0.624, 0.8883], ["Mg", 0.1366, 0.1404, 0.5188], ["O", 0.071, 0.266, 0.6584], ["O", 0.963, 0.3323, 0.5725], ["O", 0.9545, 0.8656, 0.78], ["Mg", 0.289, 0.6023, 0.6781], ["O", 0.007, 0.4978, 0.9027], ["Mg", 0.5075, 0.4392, 0.7157], ["O", 0.31, 0.1108, 0.7217], ["O", 0.483, 0.5603, 0.8221], ["Mg", 0.159, 0.1194, 0.6838], ["O", 0.3348, 0.7061, 0.6284], ["O", 0.1166, 0.1199, 0.4534], ["Ti", 0.5458, 0.3842, 0.914], ["O", 0.5629, 0.2978, 0.796], ["Mg", 0.3536, 0.3786, 0.5214], ["O", 0.7428, 0.533, 0.8468], ["Ti", 0.0315, 0.2019, 0.6001], ["Ti", 0.3648, 0.8913, 0.5218], ["O", 0.7284, 0.0525, 0.8514], ["Ti", 0.0071, 0.9047, 0.6015], ["O", 0.0125, 0.0509, 0.6396], ["O", 0.2049, 0.0096, 0.953], ["O", 0.9072, 0.8477, 0.5573], ["O", 0.5479, 0.5614, 0.6006], ["O", 0.5597, 0.8011, 0.648], ["Mg", 0.3481, 0.186, 0.8627], ["O", 0.7966, 0.1847, 0.6836], ["Ti", 0.0627, 0.9902, 0.7738], ["Mg", 0.9775, 0.6493, 0.6635], ["O", 0.4658, 0.4635, 0.4884], ["O", 0.4669, 0.812, 0.7651], ["O", 0.5806, 0.7209, 0.9676], ["Ti", 0.1116, 0.6103, 0.9226], ["Ti", 0.363, 0.5175, 0.8652], ["O", 0.7871, 0.2658, 0.4916], ["Mg", 0.9227, 0.256, 0.7373], ["O", 0.3996, 0.3546, 0.8826], ["O", 0.379, 0.8676, 0.9851], ["Ti", 0.8679, 0.0307, 0.6764], ["O", 0.5016, 0.0575, 0.7723], ["Mg", 0.8002, 0.3532, 0.5444], ["O", 0.7884, 0.533, 0.5632], ["Mg", 0.0123, 0.545, 0.7552], ["Ti", 0.6305, 0.9752, 0.5922], ["Ti", 0.4986, 0.7183, 0.5981], ["O", 0.2777, 0.0372, 0.5327], ["O", 0.7082, 0.9826, 0.9441], ["O", 0.1835, 0.5409, 0.969], ["O", 0.0904, 0.3628, 0.7455], ["Ti", 0.7603, 0.5385, 0.7099], ["O", 0.9712, 0.6086, 0.8125], ["Ti", 0.2332, 0.3541, 0.7814], ["Mg", 0.3127, 0.8888, 0.6344], ["O", 0.6975, 0.0431, 0.5487], ["Mg", 0.6487, 0.1367, 0.7995], ["O", 0.9656, 0.0277, 0.8976], ["O", 0.1018, 0.651, 0.4578], ["O", 0.8202, 0.7415, 0.4867], ["O", 0.4088, 0.2695, 0.5727], ["Mg", 0.0887, 0.3584, 0.871], ["O", 0.5716, 0.1144, 0.6311], ["O", 0.1804, 0.2057, 0.8875], ["O", 0.4802, 0.0702, 0.8802], ["O", 0.2924, 0.2141, 0.8027], ["O", 0.4759, 0.9358, 0.4823], ["Mg", 0.2819, 0.3616, 0.6047], ["O", 0.0577, 0.6548, 0.5502], ["O", 0.2204, 0.9331, 0.7763], ["Ti", 0.5107, 0.7603, 0.7083], ["O", 0.4939, 0.5473, 0.9061], ["O", 0.033, 0.0942, 0.8169], ["O", 0.2951, 0.0776, 0.6359], ["Mg", 0.6404, 0.671, 0.9128], ["Mg", 0.8591, 0.0052, 0.5256], ["O", 0.1857, 0.2181, 0.5791], ["O", 0.4452, 0.9587, 0.5804], ["O", 0.9212, 0.2827, 0.8689], ["Mg", 0.4393, 0.097, 0.6763], ["Ti", 0.0963, 0.1061, 0.9222], ["O", 0.0402, 0.2118, 0.9631], ["O", 0.3989, 0.9055, 0.6939], ["Ti", 0.7006, 0.5003, 0.6132], ["O", 0.7921, 0.6105, 0.6492], ["O", 0.7684, 0.9706, 0.6319], ["Ti", 0.8851, 0.1416, 0.8415], ["Ti", 0.6136, 0.4445, 0.8135], ["O", 0.0015, 0.4641, 0.4978], ["O", 0.8873, 0.4345, 0.7156], ["Ti", 0.821, 0.798, 0.7515], ["Mg", 0.2291, 0.6846, 0.5741], ["O", 0.0318, 0.7467, 0.95], ["Ti", 0.8393, 0.6668, 0.838], ["O", 0.946, 0.8184, 0.6481]]}, "structure_after_r2scan": {"lattice_angstrom": [[10.88, 0.0, 0.0], [0.0, 10.88, 0.0], [0.0, 0.0, 30.747]], "sites_fractional": [["Si", 0.0177, 0.0147, 0.4345], ["Si", 0.2279, 0.2271, 0.4391], ["Si", 0.0285, 0.5191, 0.4481], ["Si", 0.2226, 0.7432, 0.4403], ["Si", 0.5327, 0.0136, 0.4395], ["Si", 0.7302, 0.2291, 0.4457], ["Si", 0.5231, 0.5224, 0.445], ["Si", 0.7426, 0.7151, 0.4426], ["Si", 0.1289, 0.3802, 0.3994], ["Si", 0.3793, 0.1203, 0.3994], ["Si", 0.1249, 0.8754, 0.3921], ["Si", 0.3762, 0.6288, 0.4021], ["Si", 0.625, 0.3751, 0.4012], ["Si", 0.8709, 0.1301, 0.3979], ["Si", 0.6393, 0.8686, 0.399], ["Si", 0.8788, 0.6086, 0.3989], ["Si", 0.9997, 0.255, 0.3546], ["Si", 0.2549, 0.0019, 0.3523], ["Si", 0.9949, 0.7441, 0.3533], ["Si", 0.2545, 0.5039, 0.3548], ["Si", 0.5004, 0.252, 0.355], ["Si", 0.7529, 0.9998, 0.3534], ["Si", 0.5004, 0.7524, 0.3554], ["Si", 0.7488, 0.4932, 0.3539], ["Si", 0.125, 0.125, 0.3096], ["Si", 0.375, 0.375, 0.3096], ["Si", 0.125, 0.625, 0.3096], ["Si", 0.375, 0.875, 0.3096], ["Si", 0.625, 0.125, 0.3096], ["Si", 0.875, 0.375, 0.3096], ["Si", 0.625, 0.625, 0.3096], ["Si", 0.875, 0.875, 0.3096], ["Si", 0.0, 0.0, 0.2654], ["Si", 0.25, 0.25, 0.2654], ["Si", 0.0, 0.5, 0.2654], ["Si", 0.25, 0.75, 0.2654], ["Si", 0.5, 0.0, 0.2654], ["Si", 0.75, 0.25, 0.2654], ["Si", 0.5, 0.5, 0.2654], ["Si", 0.75, 0.75, 0.2654], ["Si", 0.125, 0.375, 0.2212], ["Si", 0.375, 0.125, 0.2212], ["Si", 0.125, 0.875, 0.2212], ["Si", 0.375, 0.625, 0.2212], ["Si", 0.625, 0.375, 0.2212], ["Si", 0.875, 0.125, 0.2212], ["Si", 0.625, 0.875, 0.2212], ["Si", 0.875, 0.625, 0.2212], ["Si", 0.0, 0.25, 0.1769], ["Si", 0.25, 0.0, 0.1769], ["Si", 0.0, 0.75, 0.1769], ["Si", 0.25, 0.5, 0.1769], ["Si", 0.5, 0.25, 0.1769], ["Si", 0.75, 0.0, 0.1769], ["Si", 0.5, 0.75, 0.1769], ["Si", 0.75, 0.5, 0.1769], ["Si", 0.125, 0.125, 0.1327], ["Si", 0.375, 0.375, 0.1327], ["Si", 0.125, 0.625, 0.1327], ["Si", 0.375, 0.875, 0.1327], ["Si", 0.625, 0.125, 0.1327], ["Si", 0.875, 0.375, 0.1327], ["Si", 0.625, 0.625, 0.1327], ["Si", 0.875, 0.875, 0.1327], ["Si", 0.997, 0.0028, 0.0869], ["Si", 0.2502, 0.2448, 0.0885], ["Si", 0.9958, 0.5048, 0.088], ["Si", 0.2483, 0.7492, 0.0891], ["Si", 0.4985, 0.0066, 0.0887], ["Si", 0.7467, 0.2492, 0.0879], ["Si", 0.5001, 0.5042, 0.0893], ["Si", 0.7505, 0.7483, 0.0873], ["Si", 0.1189, 0.3702, 0.0482], ["Si", 0.3727, 0.1228, 0.0406], ["Si", 0.1265, 0.8749, 0.0442], ["Si", 0.3752, 0.6278, 0.0452], ["Si", 0.6238, 0.3804, 0.045], ["Si", 0.8624, 0.121, 0.0412], ["Si", 0.6221, 0.8791, 0.0469], ["Si", 0.87, 0.6225, 0.0387], ["Si", 0.9738, 0.2702, 0.004], ["Si", 0.2734, 0.9674, 0.9982], ["Si", 0.9834, 0.7729, 1.0], ["Si", 0.2634, 0.4779, 0.0081], ["Si", 0.4754, 0.2817, 0.0028], ["Si", 0.7553, 0.9712, 0.9957], ["Si", 0.4872, 0.7714, 0.0033], ["Si", 0.7637, 0.4719, 0.9946], ["Mg", 0.8289, 0.4163, 0.8955], ["O", 0.3981, 0.7426, 0.549], ["O", 0.019, 0.0833, 0.7232], ["O", 0.8218, 0.73, 0.8926], ["O", 0.2494, 0.8185, 0.486], ["Ti", 0.3798, 0.9676, 0.7516], ["O", 0.056, 0.5086, 0.6271], ["O", 0.0012, 0.0825, 0.5576], ["O", 0.654, 0.3481, 0.8748], ["O", 0.6435, 0.8032, 0.5723], ["O", 0.683, 0.7231, 0.7172], ["Mg", 0.5566, 0.7467, 0.8156], ["Mg", 0.4376, 0.2232, 0.7576], ["O", 0.2792, 0.4312, 0.6613], ["O", 0.1268, 0.5883, 0.7035], ["O", 0.2528, 0.2701, 0.4888], ["O", 0.7123, 0.3318, 0.6042], ["O", 0.8743, 0.3708, 0.9846], ["Mg", 0.0016, 0.7771, 0.5026], ["O", 0.3673, 0.3972, 0.7504], ["Ti", 0.1195, 0.4271, 0.6768], ["O", 0.531, 0.2569, 0.6973], ["O", 0.6582, 0.4984, 0.758], ["O", 0.8041, 0.9262, 0.714], ["O", 0.7132, 0.4927, 0.9442], ["O", 0.6281, 0.6266, 0.4577], ["O", 0.8277, 0.1892, 0.79], ["Ti", 0.6154, 0.9824, 0.8896], ["O", 0.9736, 0.949, 0.4791], ["O", 0.6262, 0.1213, 0.456], ["Mg", 0.7582, 0.7979, 0.659], ["Ti", 0.06, 0.496, 0.5577], ["O", 0.2307, 0.4802, 0.5596], ["O", 0.4538, 0.6143, 0.7049], ["Ti", 0.6601, 0.2519, 0.6569], ["O", 0.8768, 0.8778, 0.9851], ["O", 0.1704, 0.8615, 0.5943], ["O", 0.546, 0.2614, 0.9564], ["O", 0.221, 0.4408, 0.8326], ["O", 0.3672, 0.3822, 0.9886], ["O", 0.582, 0.8244, 0.8732], ["Mg", 0.8945, 0.8746, 0.9191], ["O", 0.9021, 0.6681, 0.7258], ["O", 0.6629, 0.4383, 0.6746], ["O", 0.7399, 0.749, 0.8016], ["Ti", 0.3531, 0.1176, 0.5799], ["Mg", 0.7818, 0.7145, 0.5467], ["O", 0.2488, 0.6255, 0.8879], ["Mg", 0.1412, 0.1413, 0.5178], ["O", 0.0837, 0.2691, 0.6566], ["O", 0.9666, 0.3357, 0.5723], ["O", 0.9572, 0.8776, 0.781], ["Mg", 0.2957, 0.6074, 0.6781], ["O", 0.0089, 0.4984, 0.9009], ["Mg", 0.5116, 0.4423, 0.7157], ["O", 0.3171, 0.114, 0.7214], ["O", 0.4903, 0.5623, 0.8226], ["Mg", 0.1666, 0.1234, 0.6836], ["O", 0.341, 0.7121, 0.6288], ["O", 0.1192, 0.1205, 0.4525], ["Ti", 0.5522, 0.3896, 0.9162], ["O", 0.5694, 0.2964, 0.797], ["Mg", 0.3565, 0.3794, 0.5207], ["O", 0.7625, 0.5165, 0.8424], ["Ti", 0.0349, 0.2044, 0.5992], ["Ti", 0.371, 0.8927, 0.521], ["O", 0.7366, 0.0483, 0.8524], ["Ti", 0.0122, 0.9046, 0.6012], ["O", 0.0176, 0.0529, 0.6389], ["O", 0.207, 0.0088, 0.9529], ["O", 0.9115, 0.849, 0.557], ["O", 0.5554, 0.5653, 0.6015], ["O", 0.5719, 0.8041, 0.6483], ["Mg", 0.3555, 0.1913, 0.864], ["O", 0.8033, 0.1868, 0.6835], ["Ti", 0.0706, 0.9966, 0.7735], ["Mg", 0.9841, 0.6471, 0.6639], ["O", 0.4704, 0.4642, 0.4882], ["O", 0.473, 0.8143, 0.7647], ["O", 0.5811, 0.7237, 0.9684], ["Ti", 0.114, 0.6092, 0.9225], ["Ti", 0.3701, 0.5214, 0.8665], ["O", 0.7904, 0.27, 0.4908], ["Mg", 0.9273, 0.2576, 0.7395], ["O", 0.4048, 0.3605, 0.8835], ["O", 0.38, 0.8676, 0.9851], ["Ti", 0.8755, 0.034, 0.6762], ["O", 0.5111, 0.0588, 0.7706], ["Mg", 0.8038, 0.3578, 0.5438], ["O", 0.7935, 0.5371, 0.564], ["Mg", 0.0197, 0.5474, 0.7557], ["Ti", 0.6368, 0.9773, 0.5927], ["Ti", 0.5055, 0.7222, 0.5985], ["O", 0.2822, 0.038, 0.5321], ["O", 0.7083, 0.9844, 0.9448], ["O", 0.1848, 0.5361, 0.9679], ["O", 0.0989, 0.3624, 0.7445], ["Ti", 0.7631, 0.5404, 0.7117], ["O", 0.9824, 0.6243, 0.8117], ["Ti", 0.24, 0.3526, 0.7823], ["Mg", 0.3197, 0.8943, 0.6333], ["O", 0.7033, 0.0467, 0.5495], ["Mg", 0.6527, 0.1357, 0.8024], ["O", 0.9729, 0.0223, 0.8953], ["O", 0.1048, 0.6535, 0.4574], ["O", 0.8221, 0.7429, 0.4863], ["O", 0.4129, 0.2707, 0.5725], ["Mg", 0.0945, 0.3564, 0.8721], ["O", 0.5818, 0.1156, 0.6324], ["O", 0.1872, 0.2052, 0.8883], ["O", 0.4897, 0.0751, 0.8777], ["O", 0.3019, 0.2134, 0.8033], ["O", 0.4851, 0.9384, 0.483], ["Mg", 0.2844, 0.3623, 0.6045], ["O", 0.0644, 0.6574, 0.5505], ["O", 0.2253, 0.9322, 0.774], ["Ti", 0.5184, 0.763, 0.7083], ["O", 0.4977, 0.5541, 0.9064], ["O", 0.0454, 0.1037, 0.8159], ["O", 0.3007, 0.082, 0.6359], ["Mg", 0.6409, 0.6786, 0.9142], ["Mg", 0.8636, 0.0065, 0.5256], ["O", 0.189, 0.2199, 0.578], ["O", 0.4496, 0.9627, 0.5811], ["O", 0.9263, 0.2776, 0.8699], ["Mg", 0.4461, 0.1004, 0.676], ["Ti", 0.1001, 0.105, 0.922], ["O", 0.0382, 0.2112, 0.9614], ["O", 0.4072, 0.9093, 0.6932], ["Ti", 0.708, 0.504, 0.6142], ["O", 0.7995, 0.6127, 0.6505], ["O", 0.7792, 0.9708, 0.631], ["Ti", 0.8941, 0.1361, 0.8425], ["Ti", 0.619, 0.4435, 0.8144], ["O", 0.0082, 0.4672, 0.4977], ["O", 0.8882, 0.4364, 0.7207], ["Ti", 0.8303, 0.7978, 0.7532], ["Mg", 0.2352, 0.6884, 0.5743], ["O", 0.0329, 0.7462, 0.9495], ["Ti", 0.8463, 0.6601, 0.839], ["O", 0.9579, 0.8157, 0.6474]]}, "definitions": "The barrier for holes is the channel's valence edge less the insulator's, and that for electrons is the insulator's conduction edge less the channel's. By our own rule, the glass's valence edge passes over one filled level for every 20 anions, which in oxides usually puts it 0.2 to 0.7 eV under the highest, and with nitrogen can put it further. Its conduction edge passes over up to as many empty levels that are spread over fewer than ten atoms.", "run_times": ["r²SCAN and HSE06 on the channel's crystal in our DFT code (8 atoms): 26 s on 16 vCPUs (Intel Xeon).", "melt, quench and vibrations of the glass with PET-MAD, 6 runs (115 atoms): 2,374 to 3,459 s each on 4 vCPUs (AMD EPYC).", "r²SCAN relaxation of the glass in our DFT code, 6 runs (115 atoms): 113 to 442 s each on 16 vCPUs (AMD EPYC, Intel Xeon).", "levels of the glass in our DFT code, once with HSE06 and twice with dielectric-dependent PBE0, 6 runs (115 atoms): 313 to 863 s each on 16 vCPUs (AMD EPYC, Intel Xeon).", "melt and quench of the insulator on the channel with PET-MAD, 10 runs (229 atoms): 734 to 1,355 s each on 16 vCPUs (AMD EPYC, Intel Xeon).", "r²SCAN relaxation of the stack in our DFT code, 10 runs (229 atoms): 130 to 315 s each on 16 vCPUs (AMD EPYC, Intel Xeon)."]}